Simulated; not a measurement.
{"formula": "LaFeAsO", "space_group": "P4/nmm", "property": "lattice thermal conductivity", "of": {"temperature_K": 300}, "method": {"name": "the phonons' Boltzmann equation with three-phonon, four-phonon and isotope scattering but none by spins, and wave-like tunnelling between branches, on forces from r²SCAN", "program": "The DFT code, phono3py 4.13 and FourPhonon 1.3, with our own scripts for the force constants", "known_error": "In our test of r²SCAN near 300 K on 44 crystals that are bonded in three dimensions, it lay typically 13% above single crystals' measured values and 50% above polycrystals', and one in ten was off by a factor of 2. None of those was a metal or a magnet, or held hydrogen."}, "notes": ["The crystal is taken as perfectly ordered, and any mixing of its elements on one kind of site, as in a solid solution, would usually lower the conductivity, and greatly if their masses differ widely.", "The conductivity is a mean over directions, for the perfect lattice as it is at 0 K, whether or not that survives to this temperature.", "The force constants were fitted to the forces in 48 randomly displaced supercells, with Born charges found by perturbation theory with PBEsol+U, on the crystal as relaxed in that, with a U of 3.5 eV on Fe.", "The strongest bonds set the cubic forces' share, which says little of a loosely held atom.", "The carriers' medians are weighted by the heat that each mode carries, and that of the free path needn't be the product of the other two. These medians follow whichever modes still carry the heat, so more scattering can raise them.", "The carriers' speed along a direction is only its part that way, and the figures that name no direction are of the mean.", "Branches are counted from the lowest at each wavevector.", "The phonons' mesh has 1,183 wavevectors, and a listed mode's share of the heat is that of all its equivalent wavevectors together. The modes nearest Γ also stand for the longer waves that the mesh misses, so their shares, and those of the lowest frequencies, depend on the mesh.", "Tunnelling between branches is in the conductivity, and is left out of the shares of the heat and of the medians.", "The grains' walls are taken to scatter every phonon. The values by axis within one grain have the bulk crystal's tunnelling.", "The heat capacity and the diffusivity too are the vibrations' alone.", "Wavevectors q are in the reciprocal axes of the conventional cell.", "The remaining notes are on the crystal's structure and ground state.", "In square sheets of Fe in tetrahedra, r²SCAN gives moments that are too large, and often a gap. Real crystals with such sheets are mostly metals, with smaller moments or, as in FeSe and LiFeAs, no magnetic order.", "r²SCAN can choose the wrong magnetic order, or give one to a crystal that really has none."], "caution": "The crystal's structure or ground state is in some doubt; see the notes after the results.", "values": {"conductivity_W_per_m_K": 12, "conductivity_by_axis_W_per_m_K": {"a": 14, "b": 14, "c": 6.1}, "isotopically_pure_conductivity_W_per_m_K": 12, "conductivity_in_100_nm_grains_W_per_m_K": 7.1, "conductivity_by_axis_within_one_100_nm_grain_W_per_m_K": {"a": 9.3, "b": 9.3, "c": 2.9}, "frequency_below_which_heat_is_carried_in_100_nm_grains_cm-1": {"50%": 83, "90%": 344}, "percent_of_heat_by_the_lowest_three_branches_in_100_nm_grains": 53, "lattice_thermal_diffusivity_mm2_per_s": 5.7, "isochoric_heat_capacity_MJ_per_m3_K": 2.04, "heat_carriers": {"median_free_path_nm": 46, "median_speed_km_per_s": 2.4, "median_lifetime_ps": 19, "percent_of_heat_capacity_that_carries_half_the_heat": 2.4}, "heat_carriers_along_the_best_direction": {"median_speed_km_per_s": 1.9, "median_lifetime_ps": 16, "percent_of_heat_capacity_that_carries_half_the_heat": 2.0}, "heat_carriers_along_the_worst_direction": {"median_speed_km_per_s": 1.9, "median_lifetime_ps": 41, "percent_of_heat_capacity_that_carries_half_the_heat": 0.34}, "frequency_below_which_heat_is_carried_cm-1": {"50%": 64, "90%": 243}, "percent_of_heat_by_frequency_cm-1": {"0 to 50": 39, "50 to 100": 38, "100 to 150": 8, "150 to 200": 3, "200 to 250": 2, "250 to 300": 0, "300 to 350": 4, "350 to 400": 3, "over 400": 3}, "percent_of_heat_by_branch": {"1": 21, "2": 21, "3": 26, "4": 5, "5": 4, "6": 2, "7 to 24": 21}, "modes_that_carry_the_most_heat": [{"branch": 3, "at": "q = (1/13, 0, 0)", "equivalent_wavevectors": 4, "frequency_cm-1": 31, "speed_km_per_s": 4.8, "lifetime_ps": 160, "percent_of_heat": 5.8}, {"branch": 3, "at": "q = (0, 0, 1/7)", "equivalent_wavevectors": 2, "frequency_cm-1": 21, "speed_km_per_s": 3.9, "lifetime_ps": 310, "percent_of_heat": 3.0}, {"branch": 3, "at": "q = (1/13, 0, 1/7)", "equivalent_wavevectors": 8, "frequency_cm-1": 37, "speed_km_per_s": 4.5, "lifetime_ps": 52, "percent_of_heat": 2.7}, {"branch": 2, "at": "q = (1/13, 1/13, 0)", "equivalent_wavevectors": 4, "frequency_cm-1": 27, "speed_km_per_s": 2.9, "lifetime_ps": 150, "percent_of_heat": 1.8}, {"branch": 1, "at": "q = (1/13, 0, 1/7)", "equivalent_wavevectors": 8, "frequency_cm-1": 19, "speed_km_per_s": 2.4, "lifetime_ps": 120, "percent_of_heat": 1.8}, {"branch": 2, "at": "q = (1/13, 0, 1/7)", "equivalent_wavevectors": 8, "frequency_cm-1": 23, "speed_km_per_s": 2.9, "lifetime_ps": 70, "percent_of_heat": 1.6}, {"branch": 2, "at": "q = (1/13, 1/13, 1/7)", "equivalent_wavevectors": 8, "frequency_cm-1": 30, "speed_km_per_s": 2.9, "lifetime_ps": 76, "percent_of_heat": 1.5}, {"branch": 2, "at": "q = (1/13, 0, 0)", "equivalent_wavevectors": 4, "frequency_cm-1": 20, "speed_km_per_s": 3.1, "lifetime_ps": 97, "percent_of_heat": 1.5}], "heat_capacity_weighted_anharmonic_linewidth_percent_of_frequency": 1.1, "cubic_forces_at_classical_thermal_displacements_percent_of_harmonic": 17, "four_phonon_percent_of_heat_carrying_phonons_scattering": 13, "tunnelling_percent_of_conductivity": 1}, "structure": {"origin_choice": 2, "cell": {"a": 4.06, "c": 8.882}, "sites": [["La", "2c", 0.25, 0.25, 0.3616], ["Fe", "2a", 0.75, 0.25, 0], ["As", "2c", 0.25, 0.25, 0.8454], ["O", "2b", 0.75, 0.25, 0.5]], "relaxed_in": "r²SCAN", "starting_structure": "a measured one from the Crystallography Open Database"}, "ground_state": {"method": "r²SCAN", "program": "dft", "energy_above_hull_meV_per_atom": 0, "magnetic_order": "antiferromagnetic"}, "notes_on_the_results": {"notes": ["The forces are those of the antiferromagnetic state that was calculated, at 0 K. Its spins then have less symmetry than the crystal, so the fit averages the force constants over their domains, and misses the harmonic forces by 7.7%. Heat that the spins carry is left out, and so is their scattering of phonons. That scattering would lower the lattice's part, above all where the spins are disordered. In our test at 300 K, MnF₂, MnO and MnTe, and NiO and Fe₂O₃ with a U, came out at 0.7 to 1.4 times their measured conductivities, but Cr₂O₃ at 3.4 times.", "The conductivity would be 19% higher without four-phonon scattering, and 4% lower in the relaxation-time approximation.", "Our own correction for the longest sound waves, which phono3py's mesh samples poorly, gives 10% of the conductivity.", "By the fitted force constants, the lowest optical mode at Γ is 70 cm⁻¹, moving the atoms mostly perpendicular to c, with 42% of its kinetic energy on La, 27% on Fe and 27% on As; and the lowest mode of the waves that double the cell, at Z, is 43 cm⁻¹, moving the atoms mostly perpendicular to c, with 87% of its kinetic energy on La.", "A separate calculation of its harmonic spectrum, by frozen waves, found no imaginary mode at its own wavevectors.", "The remaining notes are on the crystal's structure and ground state.", "In its magnetic order, a distortion strains the crystal by up to 1.1%, which is averaged out in the structure that is given."]}, "run_times": {"this_property": ["Drawing of randomly displaced supercells: 2 s on 4 vCPUs (AMD EPYC).", "r²SCAN single point, 50 runs (spin-polarised): from 60 s (48 atoms, 18 k-points) to 8.1 min (80 atoms, 20 k-points) on 16 vCPUs, summing to 2.3 h.", "r²SCAN single point, 2 runs (80 atoms, 48 k-points, spin-polarised): 4.7 to 4.8 min each on 32 vCPUs (AMD EPYC).", "PBEsol+U single point, 3 runs (16 atoms, spin-polarised): from 9 s (32 k-points) to 24 s (147 k-points) on 4 vCPUs (AMD EPYC), summing to 43 s.", "PBEsol+U single point (16 atoms, 192 k-points, spin-polarised): 14 s on 16 vCPUs (AMD EPYC).", "PBEsol+U search for the lowest filling of the orbitals (16 atoms, 9 k-points, spin-polarised, light settings): 12 s on 4 vCPUs (AMD EPYC).", "PBEsol+U relaxation (16 atoms, 64 k-points, spin-polarised, 5 steps): 11 s on 16 vCPUs (AMD EPYC).", "PBEsol+U single point with band energies, 3 runs (16 atoms, 147 k-points, spin-polarised): from 12 s to 31 s (both of those: bands at 30 k-points) on 16 vCPUs, summing to 65 s.", "PBEsol+U DFPT permittivity and Born charges with their ground state, 2 runs (16 atoms, spin-polarised): 14 min (147 k-points, 384-point k-mesh for the field's response in a reduced basis) and 51 min (540 k-points, 2,160-point k-mesh for the field's response in a reduced basis) on 32 vCPUs.", "phono3py and FourPhonon, phonon Boltzmann transport with three-phonon scattering and randomly sampled four-phonon processes, after a fit of force constants to given forces (8 atoms, 1,183 three-phonon q-points): 2.4 min on 16 vCPUs (Intel Xeon).", "Together these used 77 vCPU-hours."]}}